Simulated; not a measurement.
{"formula": "RbZn(HSeO3)2Br", "space_group": "P2/c", "property": "electronic permittivity and Born charges", "method": {"name": "HSE06 perturbation theory, with the ions held, on the structure from r²SCAN", "program": "dft", "known_error": "In our tests of HSE06 on 19 crystals without moments, the electronic permittivity was typically 2% from the measured one, and at worst 35% too low, but no tested crystal was molecular or hydrogen-bonded."}, "notes": ["The indices and the reflectance, at normal incidence, hold well below the gap and above the vibrations, and the polarisability is by Clausius and Mossotti's relation. A single permittivity is a mean over directions, and the single index and the reflectance follow from the mean electronic permittivity. The principal indices are listed lowest first, and the birefringence is their spread.", "Tensors have x along a and y in the plane of a and b, and a Born tensor is that of the atom at its site's listed position, with a row for each direction of the field. An element's sites are numbered in the structure's order.", "The structure's stability wasn't tested in HSE06.", "The remaining notes are on the crystal's structure and ground state.", "The gap in r²SCAN is typically 20 to 30% too narrow, by our tests."], "structure": {"cell": {"a": 6.489, "b": 6.264, "c": 10.732, "beta": 103.35}, "sites": [["Rb", "2e", 0, 0.167, 0.25], ["Zn", "2f", 0.5, 0.5521, 0.25], ["H", "4g", 0.0667, 0.3421, 0.59], ["Se", "4g", 0.295, 0.3157, 0.9869], ["Br", "2f", 0.5, 0.9436, 0.25], ["O", "4g", 0.035, 0.2203, 0.9239], ["O", "4g", 0.2464, 0.4534, 0.1145], ["O", "4g", 0.3133, 0.4879, 0.3827]], "relaxed_in": "r²SCAN", "starting_structure": "a calculated one from the Materials Project"}, "values": {"electronic_permittivity": 2.81, "refractive_index": 1.68, "principal_refractive_indices": [1.653, 1.655, 1.724], "birefringence": 0.072, "reflectance_below_the_gap": 0.064, "electronic_polarisability_Å3_per_formula_unit": 19.1, "electronic_permittivity_tensor": [[2.8, 0, -0.1], [0, 2.73, 0], [-0.1, 0, 2.91]], "born_charges_e": [{"site": "Rb", "mean": 1.3, "tensor": [[1.3, 0, -0.05], [0, 1.4, 0], [-0.05, 0, 1.19]]}, {"site": "Zn", "mean": 2.35, "tensor": [[2.02, 0, -0.26], [0, 2.14, 0], [-0.04, 0, 2.9]]}, {"site": "H", "mean": 0.65, "tensor": [[1.04, 0.86, 0.14], [0.38, 0.59, 0.09], [0, 0.03, 0.34]]}, {"site": "Se", "mean": 2.64, "tensor": [[2.89, 0.78, -0.26], [0.35, 2.04, 0.19], [-0.33, 0.13, 2.98]]}, {"site": "Br", "mean": -1.11, "tensor": [[-0.9, 0, 0.15], [0, -1.48, 0], [0.14, 0, -0.95]]}, {"site": "O1", "mean": -1.3, "tensor": [[-2.09, 0.26, -0.46], [-0.29, -0.89, -0.19], [-0.35, -0.11, -0.91]]}, {"site": "O2", "mean": -1.68, "tensor": [[-1.55, 0.37, 0.04], [0.13, -1.36, -0.43], [0.34, -0.86, -2.14]]}, {"site": "O3", "mean": -1.58, "tensor": [[-1.5, 0.66, 0.62], [0.04, -1.41, -0.3], [0.31, -0.63, -1.85]]}]}, "ground_state": {"method": "r²SCAN", "program": "dft", "energy_above_hull_meV_per_atom": 0, "magnetic_order": "none"}, "run_times": {"this_property": ["HSE06 single point (26 atoms, 8 k-points): 22 s on 16 vCPUs (Intel Xeon).", "HSE06 DFPT permittivity and Born charges with their ground state (26 atoms, 8 k-points, further k-points of its own for the field's response): 2.1 min on 16 vCPUs (Intel Xeon).", "Together these used 39 vCPU-minutes."]}}